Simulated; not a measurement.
{"material": "amorphous SiO₂/largely crystalline HfO₂ with an oxide layer of 75% B and 25% Hg", "family": "dipole layers between amorphous silica and largely crystalline hafnia", "design": {"dopant": "Hg", "codopant": "B", "share": 75}, "added_cations_1e14_per_cm2": {"B": 5.44, "Hg": 1.81}, "method": "Learned potentials made this structure. NEP89 quenched the two films, and PET-MAD relaxed them, and then, with every mass set to 25 u, melted the middle of the stack at 5000 K, held it at 3200 K for 4.5 ps, cooled it to 1400 K in 9 ps and then to 100 K, and relaxed it. r²SCAN at 500 eV (PAW, Γ point, dipole correction) then relaxed it for up to 12 steps, towards 0.12 eV/Å. Atoms tagged 0 stayed where the potentials put them, and those tagged 2 moved as one body. The undoped stacks' and crystalline oxides' values were calculated beforehand in the DFT code, with the same PAW files. A threshold shift is the vacuum step of a blank, which is the same stack with a layer of HfO₂, less this stack's.", "check_against_measurements": "This method missed its check: for six elements, differences between mean shifts were 0.32 V off, where 0.25 was allowed and predicting no change gives 0.44. That supports a large change's direction, and not its size. The other quantities are unchecked. No measured shift was compared for B. No measured shift was compared for Hg.", "limits": "There is no silicon channel, gate metal or fixed charge, and the layer was put at the interface by hand. The potentials have no explicit long-range electrostatics. PET-MAD's energies favour large dipoles more than r²SCAN's do, so it probably exaggerates differences between layers. The slab's free faces can set its gap. The melt's height is fixed by an assumed volume for each oxide, which the added thickness mostly repeats.", "note": "This is one small glass. Its step scatters from glass to glass by 0.6 to 1.2 V, depending on the layer, so only the mean of many is a prediction. A state's shares are as the DFT code divides it among the atoms, and another division would give other shares.", "zero_of_the_shifts": "The blank only adds HfO₂ to HfO₂, which should shift nothing, yet its vacuum step lies 0.26 ± 0.05 V from that of the stack with no layer, for an unknown cause. So the zero of these shifts is unsure by about that much, and those from the blank were mostly more negative than the measured ones.", "threshold_shift_of_all_cells_V": {"mean": -0.563, "standard_error": 0.1, "cells": 96, "mean_from_the_stack_with_no_layer": -0.303}, "r2SCAN": {"vacuum_step_hafnia_less_silica_eV": -1.185, "slab_gap_eV": 1.964, "highest_filled_state_shares": {"Si": 0.0, "O": 0.95, "Hf": 0.05, "B": 0.0, "Hg": 0.0}, "lowest_empty_state_shares": {"Si": 0.0, "O": 0.47, "Hf": 0.03, "B": 0.03, "Hg": 0.47}, "threshold_shift_V": -0.294, "largest_force_left_eV_per_angstrom": 0.984, "dopants": {"B": {"effective_coordination_number": 3.23, "oxygen_bond_angstrom": 1.405, "share_of_its_oxygens_on_Si": 0.44, "share_of_its_oxygens_on_Hf": 0.56}, "Hg": {"effective_coordination_number": 2.8, "oxygen_bond_angstrom": 2.162, "share_of_its_oxygens_on_Si": 0.17, "share_of_its_oxygens_on_Hf": 0.67}}, "Si_O_Si_bridges": 42, "oxygens_on_one_Si": 12, "O_O_bonds": 0}, "structure_from_the_learned_potentials": {"cell_angstrom": [10.5, 10.5, 29.0], "elements": "Si O Si O O O O O O Si O O Si O O O Si O O O Si O O O Si O O O O O Si O Si Si Si Si Si Si O O O O O Si Si O O O Si O O Si O Si Si O O Si O Si O O O O Si O O O O O Si O O Hf O O O O O O O O Hf Hf O Hf O O Hf O O O O O O O O O Hf Hf Hf Hf Hf Hf Hf O Hf O O O O O Hf Hf Hf Hf O O O Hf O O O Hf O O O Hf O O O O O Hf Hf O O O O Hf O Hf O O O O O B O B O O B Hg O O O O B B B Hg O", "tags": "0010100110000100011111110000010100001110001101101101011001100100011011102112212211121121212121122212121112211112112122112222112222121221121212211111111111111111111", "positions_angstrom": [[4.132, 8.754, 6.131], [2.688, 8.373, 5.429], [9.982, 9.828, 12.707], [7.721, 10.191, 6.492], [9.204, 8.484, 12.205], [3.812, 10.216, 6.739], [1.936, 1.716, 6.249], [5.835, 1.873, 10.726], [3.033, 2.64, 13.086], [5.612, 3.394, 6.843], [0.353, 2.418, 8.339], [10.269, 0.332, 6.845], [8.254, 7.881, 8.666], [1.571, 4.705, 12.456], [8.756, 3.938, 8.101], [3.432, 5.638, 8.549], [9.342, 2.672, 8.933], [3.463, 0.749, 10.947], [1.512, 7.231, 12.629], [9.43, 2.778, 10.54], [4.307, 8.374, 11.313], [6.006, 4.643, 10.75], [6.804, 4.58, 15.325], [1.51, 6.197, 10.2], [0.407, 1.832, 6.801], [3.043, 1.366, 8.519], [9.001, 9.326, 8.649], [4.945, 4.82, 6.42], [0.233, 7.231, 5.75], [1.034, 9.452, 13.167], [9.237, 6.753, 6.189], [3.443, 7.998, 9.962], [8.638, 3.799, 6.474], [2.546, 6.866, 9.174], [3.883, 5.871, 6.994], [1.753, 7.31, 6.276], [1.008, 6.0, 11.726], [0.056, 1.967, 11.436], [3.745, 3.288, 10.166], [9.83, 2.774, 5.974], [2.514, 5.866, 6.099], [5.71, 3.415, 8.447], [10.112, 0.407, 11.494], [4.071, 0.474, 16.256], [7.04, 8.724, 6.273], [9.165, 4.676, 15.61], [7.145, 9.905, 15.513], [8.46, 1.379, 8.455], [5.37, 3.316, 10.048], [9.248, 10.492, 13.933], [4.424, 7.41, 7.019], [8.675, 7.072, 11.616], [5.634, 8.903, 5.469], [6.002, 5.711, 12.004], [1.651, 3.385, 13.405], [9.16, 6.843, 7.812], [8.917, 5.226, 5.761], [2.872, 1.924, 10.035], [8.06, 7.338, 10.138], [3.354, 1.25, 6.95], [6.888, 8.104, 7.795], [9.897, 6.017, 11.63], [7.098, 3.296, 6.178], [4.581, 2.198, 6.439], [8.854, 0.055, 7.605], [4.828, 3.113, 14.662], [5.352, 9.654, 11.291], [1.863, 7.658, 7.896], [7.472, 6.33, 12.386], [5.086, 7.006, 11.663], [4.948, 0.745, 11.586], [8.114, 7.74, 5.526], [9.05, 1.426, 23.517], [8.722, 0.716, 15.713], [7.969, 4.853, 20.015], [6.241, 1.423, 23.567], [9.051, 4.928, 23.514], [8.212, 8.415, 19.848], [1.311, 3.175, 21.755], [3.806, 8.424, 23.518], [7.77, 1.359, 19.986], [10.188, 2.581, 17.278], [3.542, 3.634, 16.226], [10.345, 10.173, 23.143], [10.016, 4.863, 18.486], [5.785, 6.034, 16.999], [3.801, 1.431, 23.513], [4.603, 4.157, 17.888], [7.678, 1.425, 22.044], [2.477, 1.34, 19.84], [3.842, 6.674, 21.558], [6.233, 7.711, 15.827], [9.057, 8.426, 23.517], [8.201, 0.263, 17.693], [10.256, 1.469, 19.478], [3.798, 4.928, 23.518], [6.24, 4.924, 23.568], [3.836, 3.182, 21.558], [6.418, 1.324, 18.311], [5.095, 6.675, 23.144], [3.834, 10.19, 19.421], [2.43, 4.926, 22.042], [8.987, 3.164, 19.194], [8.885, 6.496, 19.338], [2.626, 6.595, 18.64], [6.561, 3.175, 21.754], [10.348, 6.675, 23.139], [1.407, 2.182, 10.598], [1.697, 8.127, 17.445], [4.592, 5.258, 15.47], [2.302, 2.784, 17.68], [9.087, 3.174, 21.56], [0.344, 4.328, 16.696], [1.048, 1.129, 17.942], [7.678, 4.925, 22.043], [3.552, 3.146, 19.369], [9.09, 10.173, 21.56], [0.991, 4.926, 23.565], [7.489, 3.014, 17.999], [9.007, 10.26, 19.468], [0.991, 1.424, 23.571], [6.247, 8.426, 23.569], [6.564, 10.174, 21.752], [5.09, 3.175, 23.141], [5.056, 1.631, 16.839], [4.784, 9.606, 15.773], [6.566, 6.676, 21.757], [5.098, 10.173, 23.142], [1.314, 10.175, 21.755], [3.841, 10.172, 21.561], [0.356, 9.661, 18.72], [9.091, 6.676, 21.557], [5.581, 9.949, 18.677], [2.433, 8.426, 22.044], [2.427, 1.426, 22.044], [2.096, 5.348, 17.07], [4.453, 6.91, 18.074], [1.317, 6.677, 21.749], [2.797, 8.465, 19.838], [10.341, 3.174, 23.144], [4.978, 1.775, 19.617], [7.683, 8.425, 22.045], [0.998, 8.424, 23.567], [2.628, 4.933, 19.882], [2.992, 0.129, 17.474], [0.173, 0.297, 16.283], [3.226, 8.83, 12.457], [6.079, 9.104, 15.716], [5.49, 4.904, 13.255], [0.791, 8.392, 18.441], [0.316, 2.538, 12.931], [4.916, 1.15, 13.144], [8.031, 3.887, 15.39], [0.28, 8.587, 15.675], [7.616, 6.406, 17.782], [3.344, 1.362, 15.077], [8.13, 2.542, 15.216], [1.629, 3.745, 15.009], [1.941, 8.516, 12.723], [5.466, 4.444, 14.567], [4.058, 2.023, 13.895], [8.524, 7.302, 15.731], [0.321, 7.287, 19.099]]}, "structure_after_r2SCAN": {"cell_angstrom": [10.5, 10.5, 29.0], "elements": "Si O Si O O O O O O Si O O Si O O O Si O O O Si O O O Si O O O O O Si O Si Si Si Si Si Si O O O O O Si Si O O O Si O O Si O Si Si O O Si O Si O O O O Si O O O O O Si O O Hf O O O O O O O O Hf Hf O Hf O O Hf O O O O O O O O O Hf Hf Hf Hf Hf Hf Hf O Hf O O O O O Hf Hf Hf Hf O O O Hf O O O Hf O O O Hf O O O O O Hf Hf O O O O Hf O Hf O O O O O B O B O O B Hg O O O O B B B Hg O", "tags": "0010100110000100011111110000010100001110001101101101011001100100011011102112212211121121212121122212121112211112112122112222112222121221121212211111111111111111111", "positions_angstrom": [[4.132, 8.754, 6.131], [2.688, 8.373, 5.429], [9.82, 9.728, 12.752], [7.721, 10.191, 6.492], [9.119, 8.354, 12.279], [3.812, 10.216, 6.739], [1.936, 1.716, 6.249], [5.786, 1.826, 10.7], [2.964, 2.637, 12.965], [5.612, 3.394, 6.843], [0.353, 2.418, 8.339], [10.269, 0.332, 6.845], [8.254, 7.881, 8.666], [1.414, 4.622, 12.388], [8.756, 3.938, 8.101], [3.432, 5.638, 8.549], [9.342, 2.672, 8.933], [3.436, 0.667, 10.914], [1.388, 7.152, 12.577], [9.399, 2.72, 10.547], [4.262, 8.327, 11.339], [5.929, 4.607, 10.735], [6.64, 4.464, 15.313], [1.487, 6.163, 10.158], [0.407, 1.832, 6.801], [3.043, 1.366, 8.519], [9.001, 9.326, 8.649], [4.945, 4.82, 6.42], [0.233, 7.231, 5.75], [0.924, 9.329, 13.257], [9.237, 6.753, 6.189], [3.426, 7.982, 9.979], [8.638, 3.799, 6.474], [2.546, 6.866, 9.174], [3.883, 5.871, 6.994], [1.753, 7.31, 6.276], [0.909, 5.926, 11.638], [-0.013, 1.845, 11.415], [3.689, 3.236, 10.177], [9.83, 2.774, 5.974], [2.514, 5.866, 6.099], [5.71, 3.415, 8.447], [10.011, 0.287, 11.543], [3.78, 0.361, 16.061], [7.04, 8.724, 6.273], [9.042, 4.548, 15.56], [6.818, 9.477, 15.39], [8.46, 1.379, 8.455], [5.313, 3.275, 10.025], [9.068, 10.321, 14.009], [4.424, 7.41, 7.019], [8.577, 6.986, 11.591], [5.634, 8.903, 5.469], [5.912, 5.636, 12.004], [1.552, 3.304, 13.317], [9.16, 6.843, 7.812], [8.917, 5.226, 5.761], [2.834, 1.862, 10.033], [7.985, 7.349, 10.137], [3.354, 1.25, 6.95], [6.888, 8.104, 7.795], [9.805, 5.948, 11.512], [7.098, 3.296, 6.178], [4.581, 2.198, 6.439], [8.854, 0.055, 7.605], [4.711, 2.985, 14.616], [5.317, 9.585, 11.332], [1.863, 7.658, 7.896], [7.388, 6.241, 12.367], [4.982, 6.946, 11.748], [4.915, 0.687, 11.551], [8.114, 7.74, 5.526], [8.737, 1.117, 23.318], [8.723, 0.825, 15.708], [7.652, 4.609, 19.76], [5.928, 1.115, 23.368], [8.738, 4.62, 23.316], [8.029, 8.131, 19.595], [0.998, 2.866, 21.557], [3.493, 8.116, 23.319], [7.502, 1.024, 19.775], [9.952, 2.271, 16.957], [3.335, 3.466, 16.124], [10.032, 9.864, 22.945], [9.854, 4.503, 18.436], [5.594, 5.802, 16.918], [3.488, 1.122, 23.314], [4.405, 3.863, 17.819], [7.366, 1.117, 21.845], [2.213, 1.026, 19.615], [3.529, 6.365, 21.359], [5.572, 7.527, 15.892], [8.744, 8.118, 23.319], [8.034, -0.034, 17.469], [9.999, 1.245, 19.289], [3.485, 4.62, 23.32], [5.927, 4.615, 23.37], [3.523, 2.873, 21.359], [6.172, 0.993, 18.144], [4.782, 6.366, 22.945], [3.62, 9.916, 19.227], [2.117, 4.618, 21.843], [8.679, 2.904, 19.091], [8.77, 6.216, 19.227], [2.496, 6.251, 18.616], [6.248, 2.867, 21.556], [10.035, 6.366, 22.941], [1.348, 2.009, 10.597], [1.504, 7.798, 17.241], [4.398, 5.102, 15.426], [2.03, 2.603, 17.534], [8.774, 2.865, 21.362], [0.183, 4.098, 16.614], [0.866, 0.931, 17.843], [7.365, 4.617, 21.845], [3.337, 2.842, 19.224], [8.777, 9.865, 21.361], [0.679, 4.617, 23.366], [7.302, 2.643, 17.756], [8.836, 9.979, 19.31], [0.678, 1.116, 23.372], [5.934, 8.118, 23.371], [6.252, 9.866, 21.553], [4.778, 2.867, 22.943], [4.792, 1.428, 16.722], [4.419, 9.54, 15.395], [6.253, 6.368, 21.558], [4.785, 9.865, 22.943], [1.001, 9.867, 21.557], [3.528, 9.863, 21.362], [0.162, 9.402, 18.505], [8.778, 6.368, 21.359], [5.311, 9.63, 18.333], [2.12, 8.118, 21.845], [2.114, 1.117, 21.846], [1.945, 5.142, 16.981], [4.356, 6.524, 18.213], [1.004, 6.368, 21.551], [2.442, 8.216, 19.576], [10.028, 2.865, 22.945], [4.718, 1.362, 19.464], [7.37, 8.117, 21.846], [0.685, 8.115, 23.368], [2.337, 4.573, 19.721], [2.735, -0.103, 17.262], [0.078, 0.108, 16.134], [3.115, 8.772, 12.452], [5.592, 8.849, 15.569], [5.397, 4.795, 13.232], [0.664, 8.145, 18.305], [0.249, 2.391, 12.919], [4.822, 1.091, 13.108], [7.897, 3.818, 15.273], [1.09, 8.814, 15.429], [7.645, 6.272, 17.503], [3.087, 1.318, 14.937], [7.986, 2.492, 14.961], [1.485, 3.642, 14.92], [1.856, 8.402, 12.696], [5.34, 4.307, 14.523], [3.941, 1.981, 13.783], [7.948, 8.049, 16.372], [0.153, 7.021, 18.914]]}, "run_times": ["melt and quench of 2 cells with the learned potential PET-MAD, 64 runs (163 atoms): 2,008 to 6,392 s each on 4 vCPUs (AMD EPYC, Intel Xeon).", "r²SCAN relaxation, 120 runs (163 atoms): 135 to 1,587 s each on 16 vCPUs (AMD EPYC, Intel Xeon).", "HSE06 single point, 3 runs (163 atoms): 745 to 1,022 s each on 16 vCPUs (Intel Xeon)."]}